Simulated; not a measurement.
{"formula": "ScRhZn2", "space_group": "I4/mmm", "property": "relaxed structure and formation energy", "method": {"name": "r²SCAN", "program": "dft", "known_error": "On alloys and other crystals with few anions or none in our tests, it missed measured formation enthalpies by 0.05 eV per atom and volumes by 1.5% on average. Its competing phases and elements may have used any of our builds. Put on one zero, their energies agreed within 0.13 meV per atom in nine of ten, but about one magnetic run in fifty ended in another state."}, "notes": ["A learned potential took the relaxation's first steps, and DFT finished it. No distortion of lower symmetry was looked for, except any that an order of spins or orbitals brings, so the crystal may be unstable against one.", "The hull is built from a list of measured and predicted phases of these elements, in the same method. Most of those were relaxed by a learned potential and then loosely by DFT, which in a few left the potential's cell as it was.", "In our tests the cohesive energies of 22 transition metals missed by 0.4 eV per atom on average, and a compound carries its elements' errors in proportion.", "The states at the Fermi level are averaged over about 0.1 eV.", "The formation energy is relative to hcp Sc (ferromagnetic in r²SCAN, unlike the real metal; the moments lower that metal by about 40 meV per Sc atom), fcc Rh and hcp Zn.", "Our list of phases has no other structure of this formula, so none was compared."], "values": {"formation_energy_eV_per_atom": -0.613, "energy_above_hull_meV_per_atom": 58, "cohesive_energy_eV_per_atom": 3.72, "band_gap_eV": 0.0, "states_at_fermi_level_per_eV_per_atom": 0.3, "unenhanced_sommerfeld_coefficient_mJ_per_K2_per_mol_of_atoms": 0.71, "density_g_per_cm3": 7.63, "volume_Å3_per_atom": 15.16, "magnetic_order": "none", "dimensions_of_bonding": 3, "is_polar": false, "nearest_neighbours_Å": {"Sc–Rh": 2.74, "Zn–Zn": 2.74}, "neighbours": {"Sc": "4 Rh at 2.74 Å and 8 Zn at 2.80 Å [cuboctahedron]", "Rh": "4 Sc at 2.74 Å and 8 Zn at 2.80 Å [cuboctahedron]", "Zn": "4 Zn at 2.74 Å, 4 Sc at 2.80 Å and 4 Rh at 2.80 Å [cuboctahedron]"}, "shortest_distances_of_other_pairs_Å": {"Sc–Sc": 3.87, "Rh–Rh": 3.87}, "lowest_mixture_of_other_formulas": [{"formula": "ScRhZn4", "space_group": "F-43m", "share_of_atoms": 0.75, "formation_energy_eV_per_atom": -0.537, "structure_is_from": "Alexandria"}, {"formula": "ScRh", "space_group": "Pm-3m", "share_of_atoms": 0.25, "formation_energy_eV_per_atom": -1.075, "structure_is_from": "the Materials Project"}], "energy_above_that_mixture_meV_per_atom": 58}, "structure": {"cell": {"a": 3.872, "c": 8.088}, "sites": [["Sc", "2a", 0, 0, 0], ["Rh", "2b", 0, 0, 0.5], ["Zn", "4d", 0, 0.5, 0.25]], "relaxed_in": "r²SCAN", "before_relaxation": {"source": "a calculated one from the Alexandria database", "space_group": "I4/mmm", "cell": {"a": 3.907, "c": 8.179}, "sites": [["Sc", "2a", 0, 0, 0], ["Rh", "2b", 0, 0, 0.5], ["Zn", "4d", 0, 0.5, 0.25]]}}, "notes_on_the_results": {"notes": ["No lower state came from starting with parallel spins."]}, "run_times": {"relaxation_and_ground_state": ["The learned potential PET-MAD, first guess at the structure, which DFT may not use (4 atoms): 11 s on 4 vCPUs (AMD EPYC).", "r²SCAN single point, 4 runs (4 atoms): from 6 s (147 k-points, spin-polarised) to 8 s (600 k-points, spin-polarised, light settings) on 4 vCPUs, summing to 27 s.", "r²SCAN relaxation (4 atoms, 600 k-points, 7 steps): 12 s on 4 vCPUs (Intel Xeon).", "r²SCAN relaxation (4 atoms, 3,456 k-points, 5 steps): 10 s on 16 vCPUs (AMD EPYC).", "r²SCAN single point with band energies (4 atoms, 800 k-points, bands at 301 k-points): 12 s on 4 vCPUs (AMD EPYC).", "Together these used 6.8 vCPU-minutes."]}}